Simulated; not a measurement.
{"formula": "Sc2RhAl", "space_group": "P4/mmm", "property": "optical response and colour of a metal", "method": {"name": "r²SCAN", "program": "dft", "known_error": "In our tests on 21 metals, its reflectance near 633 nm missed the measured one by 4 percentage points in the median, but by 19 to 28 in copper, TiN and AuAl₂, and in an earlier test by 38 in VN."}, "notes": ["The spectrum is that of independent particles, without local fields or spin–orbit coupling. The free electrons' damping isn't calculated, but taken as 0.1 eV. The transitions between bands are smeared by 0.1 eV, and their lifetimes, which would smooth peaks and dips, are left out.", "A reflectance is a flat surface's at normal incidence, and the colour is that of its mirror reflection in daylight. They and ε are means over polarisations. The film is free-standing and has that mean ε, and the sunlight is AM1.5G. The sphere is far smaller than the wavelength, and a value for a range is a mean over photon energy.", "The lowest plasmon is taken as the first energy at which ε₁ rises through zero with an ε₂ under 2, or under 5 if that zero is sharp. The strongest peak of energy loss can lie far higher. Over 8 eV ε₁ often grazes zero, so the plasmon can be many eV wide, and another zero could have counted. Its energy hasn't been tested against measurement."], "caution": "The crystal's structure or ground state is in some doubt; see the notes after the results.", "structure": {"cell": {"a": 4.598, "c": 3.378}, "sites": [["Sc", "2e", 0, 0.5, 0.5], ["Rh", "1a", 0, 0, 0], ["Al", "1c", 0.5, 0.5, 0]], "relaxed_in": "r²SCAN", "starting_structure": "a calculated one from the Alexandria database"}, "values": {"unscreened_plasma_energy_of_free_electrons_eV": 4.32, "least_unscreened_plasma_energy_over_polarisations_eV": 4.07, "polarisation_of_plasmon_and_onset": "along c", "lowest_plasmon_eV": 13.57, "interband_onset_eV": null, "reflectance_percent": {"450 nm": 46, "550 nm": 47, "633 nm": 52, "650 nm": 52}, "permittivity_at_633_nm": {"ε1": 0.34, "ε2": 18}, "interband_ε2": {"0.5 eV": 15, "0.75 eV": 38, "1 eV": 33, "1.25 eV": 19, "1.5 eV": 18, "2 eV": 17, "3 eV": 13, "5 eV": 10}, "colour_CIELAB": {"L*": 75, "a*": 1, "b*": 2, "C*": 2}, "sunlight_absorbed_by_an_opaque_piece_percent": 46, "daylight_through_a_10_nm_film_percent": 28, "width_of_hyperbolic_range_eV": 0.0, "absorption_of_a_small_sphere_in_water_um2_per_um3": {"400 to 700 nm": 16, "700 to 1350 nm": 6.3}, "mean_interband_ε2_from_800_to_2500_nm": 27}, "ground_state": {"method": "r²SCAN", "program": "dft", "energy_above_hull_meV_per_atom": 65, "magnetic_order": "none"}, "notes_on_the_results": {"notes": ["The free electrons' plasma energy is 4.32 eV (4.1 across c and 4.8 along c). The plasmon is given for light polarised along c, where the crystal conducts best. That polarisation's ε₁ first rises through zero at 1.21 eV, but with an ε₂ of 18 that is too damped to count as a plasmon. The lowest zero that is sharp, or has little loss, is the plasmon at 13.57 eV.", "Up to 8 eV, the mean ε₂ of the transitions between bands has a local peak of 41 at 0.8 eV. For light polarised along c, the ε₂ of the transitions between bands is already over 1 at 0.3 eV, the lowest energy that is looked at, so no onset is given. A clear window, in which it stays under 1 just above the plasmon, is looked for only where the plasmon lies under 5 eV.", "At 633 nm, by axis, ε is 0.57 + 20i across c and −0.13 + 14i along c. Depending on the polarisation, it reflects 53% across c and 48% along c, a contrast of 5 points.", "The absorption of a small sphere of it in water has no strong, clear peak between 0.5 and 5 eV, but rises to 55 μm² per μm³ by 5 eV. The sphere's plasmon needs ε₁ near −3.5 and a small ε₂.", "From 1.39 eV to 1.98 eV, ε₁ is negative for one polarisation and positive for another, and that is the widest of several such stretches. But to count as hyperbolic it has to be larger in size than ε₂ in both, and no such range is 0.05 eV wide. Within that stretch it comes nearest at 1.56 eV, where ε is 7.4 + 19i across c and −2.5 + 19i along c.", "The remaining notes are on the crystal's structure and ground state.", "Another structure of this formula, one from Alexandria in space group P4/mmm too but with its atoms arranged differently, lies 35 meV per atom below the crystal."]}, "run_times": {"this_property": ["r²SCAN single point with independent-particle optics (4 atoms, 784 k-points, 392-point k-mesh for the optics, 59 bands, k·p interpolation between the k-points): 51 s on 4 vCPUs (Intel Xeon)."]}}